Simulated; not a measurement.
{"formula": "SnTaS2", "space_group": "P-6m2", "property": "relaxed structure and formation energy", "method": {"name": "r²SCAN", "program": "dft", "known_error": "On compounds other than oxides and halides in our tests, it missed measured formation enthalpies by 0.06 eV per atom and volumes by 1.6% on average. Its competing phases and elements may have used any of our builds. Put on one zero, their energies agreed within 0.13 meV per atom in nine of ten, but about one magnetic run in fifty ended in another state."}, "notes": ["A learned potential took the relaxation's first steps, and DFT finished it. No distortion of lower symmetry was looked for, except any that an order of spins or orbitals brings, so the crystal may be unstable against one.", "The values with spin–orbit coupling rest on a further run, with no atom moved. All the others leave it out.", "The hull is built from a list of measured and predicted phases of these elements, in the same method. Most of those were relaxed by a learned potential and then loosely by DFT, which in a few left the potential's cell as it was.", "In our tests the cohesive energies of 22 transition metals missed by 0.4 eV per atom on average, and a compound carries its elements' errors in proportion.", "The states at the Fermi level are averaged over about 0.1 eV.", "The formation energy is relative to grey Sn, bcc Ta and orthorhombic S₈."], "values": {"formation_energy_eV_per_atom": -0.943, "energy_above_hull_meV_per_atom": 4, "cohesive_energy_eV_per_atom": 5.22, "band_gap_eV": 0.0, "states_at_fermi_level_per_eV_per_atom": 0.26, "unenhanced_sommerfeld_coefficient_mJ_per_K2_per_mol_of_atoms": 0.62, "density_g_per_cm3": 7.19, "volume_Å3_per_atom": 21.0, "magnetic_order": "none", "formation_energy_with_spin_orbit_eV_per_atom": -0.936, "band_gap_with_spin_orbit_eV": 0.0, "states_at_fermi_level_with_spin_orbit_per_eV_per_atom": 0.31, "dimensions_of_bonding": 3, "is_polar": false, "nearest_neighbours_Å": {"Ta–S": 2.47, "Sn–S": 2.83}, "neighbours": {"Sn": "2 S at 2.83 Å (180° apart) and 6 Sn at 3.33 Å", "Ta": "6 S at 2.47 Å and 6 Ta at 3.33 Å [TaS₆ trigonal prism]", "S": "3 Ta at 2.47 Å and 1 Sn at 2.83 Å"}, "lowest_mixture_of_other_formulas": [{"formula": "SnTa3S6", "space_group": "P6_3/mcm", "share_of_atoms": 0.833, "formation_energy_eV_per_atom": -1.137, "structure_is_from": "the Materials Project"}, {"formula": "Sn", "share_of_atoms": 0.167}], "energy_above_that_mixture_meV_per_atom": 4}, "measured": ["Measured on TaSnS2 (P63/mmc): Sommerfeld coefficient 1.11 mJ/(K² mol of atoms) (at a low temperature, from the heat capacity, on a single crystal).", "Measured on SnTaS2 (P63/mmc): band gap 0 eV (a metal, no gap).", "Measured on TaSnS2 (P63/mmc): band gap 0 eV (a metal, no gap).", "Measured on TaSnS2 (P63/mmc): density 7.31 g/cm³ (density from cell, neutron powder diffraction).", "Measured on TaSnS2 (P63/mmc): volume 20.49 Å³/atom (diffraction)."], "structure": {"cell": {"a": 3.327, "c": 8.765}, "sites": [["Sn", "1a", 0, 0, 0], ["Ta", "1d", "1/3", "2/3", 0.5], ["S", "2g", 0, 0, 0.3229]], "relaxed_in": "r²SCAN", "before_relaxation": {"source": "a calculated one from the Alexandria database", "space_group": "P-6m2", "cell": {"a": 3.343, "c": 8.836}, "sites": [["Sn", "1a", 0, 0, 0], ["Ta", "1d", "1/3", "2/3", 0.5], ["S", "2g", 0, 0, 0.3235]]}}, "notes_on_the_results": {"notes": ["Through its 6 S, Ta shares edges with 6 Ta. That count leaves out Sn.", "Another structure of this formula, a measured one (COD 1524322) in space group P6_3/mmc, lies 2 meV per atom below the crystal, which counts as a tie, and has nearly the same volume.", "No lower state came from starting with parallel spins. The first, coarse run had moments, which died in the relaxation."]}, "run_times": {"relaxation_and_ground_state": ["The learned potential PET-MAD, first guess at the structure, which DFT may not use (4 atoms): 16 s on 4 vCPUs (AMD EPYC).", "r²SCAN single point, 4 runs (4 atoms): from 7 s (147 k-points, spin-polarised) to 10 s (484 k-points, spin-polarised, light settings) on 4 vCPUs (AMD EPYC), summing to 34 s.", "r²SCAN relaxation, 2 runs (4 atoms, 605 k-points, spin-polarised, 5 steps): 16 to 17 s each on 4 vCPUs (AMD EPYC).", "r²SCAN relaxation (4 atoms, 3,200 k-points, 6 steps): 11 s on 16 vCPUs (AMD EPYC).", "r²SCAN single point with band energies (4 atoms, 720 k-points, bands at 228 k-points): 11 s on 4 vCPUs (AMD EPYC).", "r²SCAN single point with density of states (4 atoms, 2,023 k-points): 12 s on 4 vCPUs (AMD EPYC).", "r²SCAN+SOC single point with density of states (4 atoms, 2,023 k-points): 13 s on 16 vCPUs (AMD EPYC).", "Together these used 13 vCPU-minutes."]}}